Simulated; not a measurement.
{"material": "amorphous Ca₀.₇Ti₀.₃O₁.₃ on GaN", "family": "amorphous insulators on GaN and silicon carbide", "design": {"channel": "GaN", "host": "Ca", "guest": "Ti", "share": 0.3, "nitrogen": 0}, "what": "one periodic stack of amorphous Ca₀.₇Ti₀.₃O₁.₃ and GaN(0001), with two interfaces", "formula": "Ca35Ga120Ti15H18N120O74", "method": "Quenched from the melt with the learned potential PET-MAD, and partly relaxed in r²SCAN with the channel's inner planes held. The barriers use this stack's line-up, HSE06 edges for the channel, and dielectric-dependent PBE0 edges for the vibrating glass. The channel is two mirrored halves, whose backs are capped with hydrogen and face each other across a gap.", "check_against_measurements": {"summary": "Barriers for holes were compared with 18 photoemission values from three groups, mostly of simple oxides on GaN. A change of insulator within one group's values was 0.63 eV off, against 1.03 eV for predicting no change, but among the metal oxides alone it was hardly better than predicting no change. Barriers for electrons failed the same check (1.6 eV off, no better than no change), and oxynitrides, the interface's own dipole and the other properties are unchecked.", "properties": {"barrier for holes": {"bar": "missed, with an error in a change of 0.63 eV, where 0.5 was allowed and predicting no change gives 1.03", "least_change_taken_as_resolved": "0.65 eV"}}, "failed": {"barrier for electrons": "an error in a change of 1.63 eV, against a bar of 0.50 and 1.60 for predicting no change"}}, "known_limit": "Against 12 measured cases on GaN and SiC, ten of this method's conduction edges were within about 0.8 eV, as often high as low. MgO's was about 3 eV too low, and that of an oxide of Al and Ti 1.5 eV too high. So a change in the barrier for electrons between insulators was no better than predicting none.", "caveats": ["By our own rule, a cell is partly crystallised if its cations' strongest Bragg peak is over half a perfect crystal's. Glassy ones have 0.15 to 0.4 of it, and some lie between.", "The hybrid's gaps of these glasses can miss those of real films by about 2 eV either way. Silica's is 9.9 eV against a measured 8.9 (Afanas'ev and Stesmans, 2000), and MgO's barriers on GaN are 2.3 eV for holes and 0.1 for electrons, against a measured 1.2 and 2.8 (Supardan and colleagues, 2019)."], "quench_ps": 13.8, "partly_crystallised": false, "strongest_bragg_peak_of_the_cations": 0.236, "barriers_ev": {"electrons": 2.111, "holes": 0.496}, "r2scan_gap_at_one_k_point_ev": 1.656, "largest_force_left_ev_angstrom": 0.146, "structure_from_learned_potential": {"lattice_angstrom": [[9.567, 5.524, 0.0], [-9.567, 5.524, 0.0], [0.0, 0.0, 49.303]], "sites_fractional": [["Ga", 0.9991, 0.4989, 0.5726], ["Ga", 0.1648, 0.8313, 0.562], ["Ga", 0.0055, 0.0039, 0.569], ["Ga", 0.1679, 0.3347, 0.57], ["Ga", 0.3374, 0.6686, 0.5721], ["Ga", 0.3337, 0.1701, 0.5688], ["Ga", 0.5029, 0.5004, 0.5687], ["Ga", 0.6738, 0.8365, 0.5716], ["Ga", 0.5014, 0.9996, 0.5678], ["Ga", 0.6689, 0.3373, 0.566], ["Ga", 0.8317, 0.6629, 0.5695], ["Ga", 0.8346, 0.167, 0.5675], ["N", 0.1687, 0.6653, 0.5572], ["N", 0.3328, 0.0011, 0.5562], ["N", 0.1685, 0.1704, 0.5555], ["N", 0.334, 0.502, 0.557], ["N", 0.5033, 0.8332, 0.557], ["N", 0.4994, 0.333, 0.5552], ["N", 0.6674, 0.6674, 0.5562], ["N", 0.8379, 0.0013, 0.5561], ["N", 0.6667, 0.1663, 0.5549], ["N", 0.8388, 0.5012, 0.5553], ["N", 0.9993, 0.834, 0.5557], ["N", 0.0029, 0.3358, 0.5568], ["Ga", 0.1669, 0.6636, 0.5165], ["Ga", 0.3349, 0.0019, 0.5156], ["Ga", 0.1665, 0.1676, 0.5163], ["Ga", 0.3333, 0.5002, 0.5171], ["Ga", 0.5007, 0.8323, 0.5172], ["Ga", 0.4998, 0.3338, 0.5159], ["Ga", 0.6666, 0.667, 0.5168], ["Ga", 0.8332, 0.9994, 0.5166], ["Ga", 0.6671, 0.1667, 0.5158], ["Ga", 0.8352, 0.5008, 0.5164], ["Ga", 0.9978, 0.8333, 0.5157], ["Ga", 0.0008, 0.3342, 0.517], ["N", 0.0, 0.5, 0.5034], ["N", 0.1667, 0.8333, 0.5034], ["N", 0.0, 0.0, 0.5034], ["N", 0.1667, 0.3333, 0.5034], ["N", 0.3333, 0.6667, 0.5034], ["N", 0.3333, 0.1667, 0.5034], ["N", 0.5, 0.5, 0.5034], ["N", 0.6667, 0.8333, 0.5034], ["N", 0.5, 0.0, 0.5034], ["N", 0.6667, 0.3333, 0.5034], ["N", 0.8333, 0.6667, 0.5034], ["N", 0.8333, 0.1667, 0.5034], ["Ga", 0.0, 0.5, 0.4637], ["Ga", 0.1667, 0.8333, 0.4637], ["Ga", 0.0, 0.0, 0.4637], ["Ga", 0.1667, 0.3333, 0.4637], ["Ga", 0.3333, 0.6667, 0.4637], ["Ga", 0.3333, 0.1667, 0.4637], ["Ga", 0.5, 0.5, 0.4637], ["Ga", 0.6667, 0.8333, 0.4637], ["Ga", 0.5, 0.0, 0.4637], ["Ga", 0.6667, 0.3333, 0.4637], ["Ga", 0.8333, 0.6667, 0.4637], ["Ga", 0.8333, 0.1667, 0.4637], ["N", 0.1667, 0.6667, 0.4507], ["N", 0.3333, 1.0, 0.4507], ["N", 0.1667, 0.1667, 0.4507], ["N", 0.3333, 0.5, 0.4507], ["N", 0.5, 0.8333, 0.4507], ["N", 0.5, 0.3333, 0.4507], ["N", 0.6667, 0.6667, 0.4507], ["N", 0.8333, 1.0, 0.4507], ["N", 0.6667, 0.1667, 0.4507], ["N", 0.8333, 0.5, 0.4507], ["N", 0.0, 0.8333, 0.4507], ["N", 1.0, 0.3333, 0.4507], ["Ga", 0.1667, 0.6667, 0.4111], ["Ga", 0.3333, 1.0, 0.4111], ["Ga", 0.1667, 0.1667, 0.4111], ["Ga", 0.3333, 0.5, 0.4111], ["Ga", 0.5, 0.8333, 0.4111], ["Ga", 0.5, 0.3333, 0.4111], ["Ga", 0.6667, 0.6667, 0.4111], ["Ga", 0.8333, 1.0, 0.4111], ["Ga", 0.6667, 0.1667, 0.4111], ["Ga", 0.8333, 0.5, 0.4111], ["Ga", 0.0, 0.8333, 0.4111], ["Ga", 1.0, 0.3333, 0.4111], ["N", 0.0, 0.5, 0.3981], ["N", 0.1667, 0.8333, 0.3981], ["N", 0.0, 0.0, 0.3981], ["N", 0.1667, 0.3333, 0.3981], ["N", 0.3333, 0.6667, 0.3981], ["N", 0.3333, 0.1667, 0.3981], ["N", 0.5, 0.5, 0.3981], ["N", 0.6667, 0.8333, 0.3981], ["N", 0.5, 0.0, 0.3981], ["N", 0.6667, 0.3333, 0.3981], ["N", 0.8333, 0.6667, 0.3981], ["N", 0.8333, 0.1667, 0.3981], ["Ga", 0.0, 0.5, 0.3584], ["Ga", 0.1667, 0.8333, 0.3584], ["Ga", 0.0, 0.0, 0.3584], ["Ga", 0.1667, 0.3333, 0.3584], ["Ga", 0.3333, 0.6667, 0.3584], ["Ga", 0.3333, 0.1667, 0.3584], ["Ga", 0.5, 0.5, 0.3584], ["Ga", 0.6667, 0.8333, 0.3584], ["Ga", 0.5, 0.0, 0.3584], ["Ga", 0.6667, 0.3333, 0.3584], ["Ga", 0.8333, 0.6667, 0.3584], ["Ga", 0.8333, 0.1667, 0.3584], ["N", 0.1667, 0.6667, 0.3454], ["N", 0.3333, 1.0, 0.3454], ["N", 0.1667, 0.1667, 0.3454], ["N", 0.3333, 0.5, 0.3454], ["N", 0.5, 0.8333, 0.3454], ["N", 0.5, 0.3333, 0.3454], ["N", 0.6667, 0.6667, 0.3454], ["N", 0.8333, 1.0, 0.3454], ["N", 0.6667, 0.1667, 0.3454], ["N", 0.8333, 0.5, 0.3454], ["N", 0.0, 0.8333, 0.3454], ["N", 1.0, 0.3333, 0.3454], ["H", 0.3333, 1.0, 0.3247], ["H", 0.1667, 0.1667, 0.3247], ["H", 0.3333, 0.5, 0.3247], ["H", 0.5, 0.8333, 0.3247], ["H", 0.6667, 0.6667, 0.3247], ["H", 0.6667, 0.1667, 0.3247], ["H", 0.8333, 0.5, 0.3247], ["H", 0.0, 0.8333, 0.3247], ["H", 1.0, 0.3333, 0.3247], ["Ga", 0.9957, 0.4944, 0.0008], ["Ga", 0.165, 0.83, 0.0092], ["Ga", 0.0037, 0.0013, 0.9978], ["Ga", 0.1636, 0.3299, 0.9995], ["Ga", 0.3295, 0.6644, 0.9996], ["Ga", 0.3352, 0.1681, 1.0], ["Ga", 0.4967, 0.5001, 0.0021], ["Ga", 0.6687, 0.8338, 0.9979], ["Ga", 0.5015, 0.9968, 0.9958], ["Ga", 0.6654, 0.337, 0.9981], ["Ga", 0.83, 0.6608, 0.9975], ["Ga", 0.833, 0.1664, 0.0081], ["N", 0.1634, 0.6618, 0.0141], ["N", 0.336, 0.9976, 0.0127], ["N", 0.1666, 0.1658, 0.013], ["N", 0.3282, 0.4984, 0.0134], ["N", 0.4989, 0.8315, 0.0117], ["N", 0.5002, 0.3335, 0.0137], ["N", 0.6683, 0.6683, 0.0127], ["N", 0.8359, 0.9993, 0.0129], ["N", 0.6641, 0.1672, 0.0119], ["N", 0.8321, 0.4986, 0.0131], ["N", 0.9957, 0.8293, 0.0127], ["N", 0.0004, 0.3313, 0.0149], ["Ga", 0.1668, 0.6639, 0.0539], ["Ga", 0.3366, 0.0025, 0.0531], ["Ga", 0.1666, 0.1667, 0.0522], ["Ga", 0.3327, 0.4997, 0.0527], ["Ga", 0.5003, 0.8334, 0.0515], ["Ga", 0.5004, 0.3337, 0.0527], ["Ga", 0.6673, 0.6672, 0.0521], ["Ga", 0.8335, 0.9975, 0.0531], ["Ga", 0.664, 0.1671, 0.0527], ["Ga", 0.8326, 0.5001, 0.0522], ["Ga", 0.9964, 0.8325, 0.0531], ["Ga", 0.0022, 0.3346, 0.0541], ["N", 0.0, 0.5, 0.0657], ["N", 0.1667, 0.8333, 0.0657], ["N", 0.0, 0.0, 0.0657], ["N", 0.1667, 0.3333, 0.0657], ["N", 0.3333, 0.6667, 0.0657], ["N", 0.3333, 0.1667, 0.0657], ["N", 0.5, 0.5, 0.0657], ["N", 0.6667, 0.8333, 0.0657], ["N", 0.5, 0.0, 0.0657], ["N", 0.6667, 0.3333, 0.0657], ["N", 0.8333, 0.6667, 0.0657], ["N", 0.8333, 0.1667, 0.0657], ["Ga", 0.0, 0.5, 0.1054], ["Ga", 0.1667, 0.8333, 0.1054], ["Ga", 0.0, 0.0, 0.1054], ["Ga", 0.1667, 0.3333, 0.1054], ["Ga", 0.3333, 0.6667, 0.1054], ["Ga", 0.3333, 0.1667, 0.1054], ["Ga", 0.5, 0.5, 0.1054], ["Ga", 0.6667, 0.8333, 0.1054], ["Ga", 0.5, 0.0, 0.1054], ["Ga", 0.6667, 0.3333, 0.1054], ["Ga", 0.8333, 0.6667, 0.1054], ["Ga", 0.8333, 0.1667, 0.1054], ["N", 0.1667, 0.6667, 0.1183], ["N", 0.3333, 1.0, 0.1183], ["N", 0.1667, 0.1667, 0.1183], ["N", 0.3333, 0.5, 0.1183], ["N", 0.5, 0.8333, 0.1183], ["N", 0.5, 0.3333, 0.1183], ["N", 0.6667, 0.6667, 0.1183], ["N", 0.8333, 1.0, 0.1183], ["N", 0.6667, 0.1667, 0.1183], ["N", 0.8333, 0.5, 0.1183], ["N", 0.0, 0.8333, 0.1183], ["N", 1.0, 0.3333, 0.1183], ["Ga", 0.1667, 0.6667, 0.158], ["Ga", 0.3333, 1.0, 0.158], ["Ga", 0.1667, 0.1667, 0.158], ["Ga", 0.3333, 0.5, 0.158], ["Ga", 0.5, 0.8333, 0.158], ["Ga", 0.5, 0.3333, 0.158], ["Ga", 0.6667, 0.6667, 0.158], ["Ga", 0.8333, 1.0, 0.158], ["Ga", 0.6667, 0.1667, 0.158], ["Ga", 0.8333, 0.5, 0.158], ["Ga", 0.0, 0.8333, 0.158], ["Ga", 1.0, 0.3333, 0.158], ["N", 0.0, 0.5, 0.171], ["N", 0.1667, 0.8333, 0.171], ["N", 0.0, 0.0, 0.171], ["N", 0.1667, 0.3333, 0.171], ["N", 0.3333, 0.6667, 0.171], ["N", 0.3333, 0.1667, 0.171], ["N", 0.5, 0.5, 0.171], ["N", 0.6667, 0.8333, 0.171], ["N", 0.5, 0.0, 0.171], ["N", 0.6667, 0.3333, 0.171], ["N", 0.8333, 0.6667, 0.171], ["N", 0.8333, 0.1667, 0.171], ["Ga", 0.0, 0.5, 0.2107], ["Ga", 0.1667, 0.8333, 0.2107], ["Ga", 0.0, 0.0, 0.2107], ["Ga", 0.1667, 0.3333, 0.2107], ["Ga", 0.3333, 0.6667, 0.2107], ["Ga", 0.3333, 0.1667, 0.2107], ["Ga", 0.5, 0.5, 0.2107], ["Ga", 0.6667, 0.8333, 0.2107], ["Ga", 0.5, 0.0, 0.2107], ["Ga", 0.6667, 0.3333, 0.2107], ["Ga", 0.8333, 0.6667, 0.2107], ["Ga", 0.8333, 0.1667, 0.2107], ["N", 0.1667, 0.6667, 0.2237], ["N", 0.3333, 1.0, 0.2237], ["N", 0.1667, 0.1667, 0.2237], ["N", 0.3333, 0.5, 0.2237], ["N", 0.5, 0.8333, 0.2237], ["N", 0.5, 0.3333, 0.2237], ["N", 0.6667, 0.6667, 0.2237], ["N", 0.8333, 1.0, 0.2237], ["N", 0.6667, 0.1667, 0.2237], ["N", 0.8333, 0.5, 0.2237], ["N", 0.0, 0.8333, 0.2237], ["N", 1.0, 0.3333, 0.2237], ["H", 0.3333, 1.0, 0.2444], ["H", 0.1667, 0.1667, 0.2444], ["H", 0.3333, 0.5, 0.2444], ["H", 0.5, 0.8333, 0.2444], ["H", 0.6667, 0.6667, 0.2444], ["H", 0.6667, 0.1667, 0.2444], ["H", 0.8333, 0.5, 0.2444], ["H", 0.0, 0.8333, 0.2444], ["H", 1.0, 0.3333, 0.2444], ["O", 0.3433, 0.676, 0.6093], ["Ca", 0.9658, 0.156, 0.633], ["Ti", 0.1855, 0.9492, 0.8881], ["O", 0.7425, 0.3318, 0.7662], ["O", 0.0015, 0.4664, 0.9652], ["Ti", 0.6125, 0.2181, 0.8142], ["Ca", 0.857, 0.8128, 0.6322], ["O", 0.4885, 0.7297, 0.8913], ["O", 0.7232, 0.2238, 0.9138], ["O", 0.522, 0.01, 0.9594], ["Ca", 0.7066, 0.1744, 0.87], ["Ca", 0.5096, 0.1749, 0.9323], ["Ti", 0.1082, 0.7896, 0.6678], ["O", 0.5063, 0.6903, 0.712], ["O", 0.6375, 0.6063, 0.7575], ["Ca", 0.3459, 0.7778, 0.7069], ["Ca", 0.3235, 0.3879, 0.6932], ["O", 0.288, 0.2162, 0.6545], ["Ca", 0.4952, 0.7019, 0.938], ["O", 0.5266, 0.8617, 0.666], ["Ca", 0.181, 0.9475, 0.9467], ["O", 0.7747, 0.983, 0.701], ["O", 0.1433, 0.9772, 0.8538], ["O", 0.0269, 0.0011, 0.6561], ["O", 0.7773, 0.3021, 0.8316], ["O", 0.6698, 0.3316, 0.6033], ["O", 0.8624, 0.2847, 0.7186], ["O", 0.2072, 0.7011, 0.6667], ["O", 0.3065, 0.9425, 0.8055], ["O", 0.0136, 0.3028, 0.6675], ["Ca", 0.3, 0.1319, 0.8227], ["Ti", 0.8696, 0.4325, 0.7406], ["O", 0.3168, 0.179, 0.6059], ["O", 0.6628, 0.3599, 0.9614], ["O", 0.1599, 0.1855, 0.7988], ["O", 0.5331, 0.3261, 0.8039], ["Ti", 0.1663, 0.4899, 0.9434], ["Ca", 0.9407, 0.8027, 0.8356], ["O", 0.698, 0.7171, 0.8571], ["Ca", 0.6688, 0.5713, 0.7088], ["Ca", 0.6839, 0.1236, 0.6901], ["O", 0.5035, 0.0226, 0.6052], ["O", 0.299, 0.8737, 0.8873], ["O", 0.297, 0.6523, 0.9625], ["Ca", 0.6513, 0.8984, 0.8086], ["O", 0.4982, 0.0216, 0.7165], ["Ca", 0.0624, 0.7464, 0.7393], ["O", 0.2929, 0.7659, 0.7521], ["O", 0.2077, 0.9118, 0.6382], ["O", 0.7702, 0.9501, 0.9029], ["Ca", 0.1146, 0.0944, 0.7548], ["Ca", 0.416, 0.992, 0.7639], ["O", 0.3079, 0.4085, 0.7633], ["Ca", 0.4302, 0.6468, 0.7561], ["Ti", 0.0354, 0.3072, 0.7041], ["Ca", 0.9262, 0.4481, 0.8022], ["Ti", 0.6641, 0.1784, 0.6172], ["O", 0.3397, 0.1556, 0.9639], ["Ca", 0.6045, 0.5645, 0.8159], ["O", 0.8144, 0.6392, 0.9603], ["Ca", 0.1617, 0.5071, 0.6391], ["O", 0.6879, 0.8578, 0.9617], ["O", 0.6537, 0.6433, 0.9201], ["Ca", 0.8344, 0.4961, 0.6317], ["Ti", 0.3374, 0.3533, 0.6258], ["O", 0.1537, 0.4645, 0.8069], ["Ca", 0.3677, 0.1198, 0.7063], ["Ca", 0.4983, 0.52, 0.8864], ["Ca", 0.7286, 0.0556, 0.9383], ["Ti", 0.1502, 0.3271, 0.7836], ["Ca", 0.8613, 0.443, 0.9319], ["O", 0.1073, 0.1875, 0.7113], ["O", 0.491, 0.3605, 0.7112], ["O", 0.8152, 0.1661, 0.605], ["Ti", 0.3252, 0.5612, 0.8258], ["O", 0.3025, 0.4921, 0.9191], ["O", 0.1738, 0.3291, 0.609], ["O", 0.6314, 0.953, 0.8523], ["O", 0.6952, 0.7243, 0.6696], ["Ti", 0.6242, 0.5068, 0.9443], ["O", 0.9903, 0.2297, 0.7647], ["Ca", 0.3776, 0.8559, 0.6345], ["O", 0.0174, 0.5437, 0.7608], ["O", 0.0396, 0.8368, 0.9097], ["Ti", 0.7705, 0.7862, 0.765], ["O", 0.0157, 0.9844, 0.962], ["O", 0.5119, 0.1467, 0.8453], ["O", 0.4682, 0.6716, 0.8032], ["O", 0.8383, 0.6533, 0.6053], ["O", 0.7899, 0.7928, 0.8016], ["O", 0.6855, 0.2226, 0.6515], ["O", 0.2758, 0.0984, 0.911], ["O", 0.6972, 0.8406, 0.6079], ["Ti", 0.178, 0.0567, 0.6325], ["Ti", 0.6293, 0.8195, 0.6883], ["Ca", 0.9693, 0.9618, 0.6993], ["O", 0.1477, 0.3293, 0.9624], ["Ca", 0.1871, 0.7172, 0.7968], ["O", 0.9297, 0.6814, 0.6617], ["O", 0.6119, 0.0744, 0.7934], ["O", 0.3968, 0.471, 0.844], ["O", 0.0731, 0.5118, 0.915], ["O", 0.5226, 0.3772, 0.918], ["Ca", 0.3954, 0.9148, 0.8452], ["Ca", 0.5285, 0.6747, 0.6314], ["Ca", 0.2917, 0.2869, 0.9356], ["O", 0.9807, 0.6565, 0.8148], ["O", 0.0063, 0.4959, 0.6092], ["O", 0.031, 0.0111, 0.6061], ["O", 0.938, 0.8669, 0.745], ["O", 0.18, 0.4722, 0.7094], ["O", 0.6807, 0.8841, 0.7626], ["Ca", 0.8538, 0.8343, 0.9321], ["O", 0.4901, 0.4808, 0.6063], ["O", 0.8574, 0.5651, 0.7219], ["Ti", 0.6572, 0.8385, 0.876], ["O", 0.1508, 0.8825, 0.7004], ["Ca", 0.4811, 0.3454, 0.7582], ["Ca", 0.2534, 0.6516, 0.8886], ["Ca", 0.7594, 0.1186, 0.7548], ["O", 0.2822, 0.6757, 0.8432], ["O", 0.3536, 0.4807, 0.6512], ["O", 0.4864, 0.5058, 0.9647], ["O", 0.3199, 0.1165, 0.7496]]}, "structure_after_r2scan": {"lattice_angstrom": [[9.567, 5.524, 0.0], [-9.567, 5.524, 0.0], [0.0, 0.0, 49.303]], "sites_fractional": [["Ga", 0.9996, 0.4972, 0.5729], ["Ga", 0.1637, 0.8306, 0.5633], ["Ga", 0.0025, 0.0021, 0.569], ["Ga", 0.1667, 0.3334, 0.5705], ["Ga", 0.3351, 0.6666, 0.5724], ["Ga", 0.3322, 0.1685, 0.5685], ["Ga", 0.4997, 0.4969, 0.5695], ["Ga", 0.6707, 0.8341, 0.5715], ["Ga", 0.4991, 0.9991, 0.5677], ["Ga", 0.6672, 0.336, 0.5654], ["Ga", 0.8305, 0.6615, 0.5695], ["Ga", 0.8298, 0.1663, 0.5676], ["N", 0.1673, 0.6647, 0.5574], ["N", 0.3309, 0.9996, 0.5559], ["N", 0.166, 0.1687, 0.5556], ["N", 0.3322, 0.5002, 0.5572], ["N", 0.501, 0.8323, 0.5571], ["N", 0.4977, 0.332, 0.555], ["N", 0.6649, 0.6645, 0.5564], ["N", 0.8351, 0.0007, 0.5564], ["N", 0.664, 0.1653, 0.5544], ["N", 0.8387, 0.5003, 0.5554], ["N", 0.9982, 0.8332, 0.556], ["N", 0.0009, 0.3331, 0.557], ["Ga", 0.1668, 0.664, 0.5169], ["Ga", 0.3343, 0.0014, 0.5158], ["Ga", 0.1662, 0.1676, 0.5165], ["Ga", 0.3331, 0.5, 0.5174], ["Ga", 0.5004, 0.8322, 0.5174], ["Ga", 0.4994, 0.3339, 0.516], ["Ga", 0.666, 0.6664, 0.5171], ["Ga", 0.833, 0.9995, 0.5169], ["Ga", 0.6667, 0.1664, 0.5156], ["Ga", 0.8355, 0.5009, 0.5165], ["Ga", 0.998, 0.8333, 0.516], ["Ga", 0.0008, 0.3339, 0.5172], ["N", 0.0, 0.5, 0.5034], ["N", 0.1667, 0.8333, 0.5034], ["N", 0.0, 0.0, 0.5034], ["N", 0.1667, 0.3333, 0.5034], ["N", 0.3333, 0.6667, 0.5034], ["N", 0.3333, 0.1667, 0.5034], ["N", 0.5, 0.5, 0.5034], ["N", 0.6667, 0.8333, 0.5034], ["N", 0.5, 0.0, 0.5034], ["N", 0.6667, 0.3333, 0.5034], ["N", 0.8333, 0.6667, 0.5034], ["N", 0.8333, 0.1667, 0.5034], ["Ga", 0.0, 0.5, 0.4637], ["Ga", 0.1667, 0.8333, 0.4637], ["Ga", 0.0, 0.0, 0.4637], ["Ga", 0.1667, 0.3333, 0.4637], ["Ga", 0.3333, 0.6667, 0.4637], ["Ga", 0.3333, 0.1667, 0.4637], ["Ga", 0.5, 0.5, 0.4637], ["Ga", 0.6667, 0.8333, 0.4637], ["Ga", 0.5, 0.0, 0.4637], ["Ga", 0.6667, 0.3333, 0.4637], ["Ga", 0.8333, 0.6667, 0.4637], ["Ga", 0.8333, 0.1667, 0.4637], ["N", 0.1667, 0.6667, 0.4507], ["N", 0.3333, 1.0, 0.4507], ["N", 0.1667, 0.1667, 0.4507], ["N", 0.3333, 0.5, 0.4507], ["N", 0.5, 0.8333, 0.4507], ["N", 0.5, 0.3333, 0.4507], ["N", 0.6667, 0.6667, 0.4507], ["N", 0.8333, 1.0, 0.4507], ["N", 0.6667, 0.1667, 0.4507], ["N", 0.8333, 0.5, 0.4507], ["N", 0.0, 0.8333, 0.4507], ["N", 1.0, 0.3333, 0.4507], ["Ga", 0.1667, 0.6667, 0.4111], ["Ga", 0.3333, 1.0, 0.4111], ["Ga", 0.1667, 0.1667, 0.4111], ["Ga", 0.3333, 0.5, 0.4111], ["Ga", 0.5, 0.8333, 0.4111], ["Ga", 0.5, 0.3333, 0.4111], ["Ga", 0.6667, 0.6667, 0.4111], ["Ga", 0.8333, 1.0, 0.4111], ["Ga", 0.6667, 0.1667, 0.4111], ["Ga", 0.8333, 0.5, 0.4111], ["Ga", 0.0, 0.8333, 0.4111], ["Ga", 1.0, 0.3333, 0.4111], ["N", 0.0, 0.5, 0.3981], ["N", 0.1667, 0.8333, 0.3981], ["N", 0.0, 0.0, 0.3981], ["N", 0.1667, 0.3333, 0.3981], ["N", 0.3333, 0.6667, 0.3981], ["N", 0.3333, 0.1667, 0.3981], ["N", 0.5, 0.5, 0.3981], ["N", 0.6667, 0.8333, 0.3981], ["N", 0.5, 0.0, 0.3981], ["N", 0.6667, 0.3333, 0.3981], ["N", 0.8333, 0.6667, 0.3981], ["N", 0.8333, 0.1667, 0.3981], ["Ga", 0.0, 0.5, 0.3584], ["Ga", 0.1667, 0.8333, 0.3584], ["Ga", 0.0, 0.0, 0.3584], ["Ga", 0.1667, 0.3333, 0.3584], ["Ga", 0.3333, 0.6667, 0.3584], ["Ga", 0.3333, 0.1667, 0.3584], ["Ga", 0.5, 0.5, 0.3584], ["Ga", 0.6667, 0.8333, 0.3584], ["Ga", 0.5, 0.0, 0.3584], ["Ga", 0.6667, 0.3333, 0.3584], ["Ga", 0.8333, 0.6667, 0.3584], ["Ga", 0.8333, 0.1667, 0.3584], ["N", 0.1667, 0.6667, 0.3454], ["N", 0.3333, 1.0, 0.3454], ["N", 0.1667, 0.1667, 0.3454], ["N", 0.3333, 0.5, 0.3454], ["N", 0.5, 0.8333, 0.3454], ["N", 0.5, 0.3333, 0.3454], ["N", 0.6667, 0.6667, 0.3454], ["N", 0.8333, 1.0, 0.3454], ["N", 0.6667, 0.1667, 0.3454], ["N", 0.8333, 0.5, 0.3454], ["N", 0.0, 0.8333, 0.3454], ["N", 1.0, 0.3333, 0.3454], ["H", 0.3333, 1.0, 0.3247], ["H", 0.1667, 0.1667, 0.3247], ["H", 0.3333, 0.5, 0.3247], ["H", 0.5, 0.8333, 0.3247], ["H", 0.6667, 0.6667, 0.3247], ["H", 0.6667, 0.1667, 0.3247], ["H", 0.8333, 0.5, 0.3247], ["H", 0.0, 0.8333, 0.3247], ["H", 1.0, 0.3333, 0.3247], ["Ga", 0.997, 0.4966, 0.0003], ["Ga", 0.166, 0.8323, 0.0087], ["Ga", 0.0057, 0.0035, 0.9979], ["Ga", 0.1654, 0.3331, 0.9988], ["Ga", 0.3313, 0.6674, 0.9995], ["Ga", 0.3366, 0.1716, 0.9995], ["Ga", 0.4983, 0.5029, 0.0016], ["Ga", 0.6713, 0.8379, 0.9978], ["Ga", 0.5024, 0.9995, 0.9952], ["Ga", 0.6671, 0.3404, 0.9978], ["Ga", 0.8323, 0.664, 0.9973], ["Ga", 0.8346, 0.1685, 0.0078], ["N", 0.1647, 0.6641, 0.0139], ["N", 0.3368, 0.0003, 0.0123], ["N", 0.1684, 0.1693, 0.0129], ["N", 0.33, 0.5011, 0.0132], ["N", 0.5008, 0.8348, 0.0116], ["N", 0.502, 0.3368, 0.0135], ["N", 0.67, 0.6709, 0.0124], ["N", 0.8382, 0.0021, 0.0131], ["N", 0.6655, 0.1696, 0.0117], ["N", 0.8339, 0.5013, 0.0129], ["N", 0.997, 0.8313, 0.0129], ["N", 0.0022, 0.3338, 0.0145], ["Ga", 0.1667, 0.6642, 0.0536], ["Ga", 0.3367, 0.0028, 0.0527], ["Ga", 0.1669, 0.1674, 0.052], ["Ga", 0.3328, 0.4998, 0.0524], ["Ga", 0.5005, 0.8339, 0.0513], ["Ga", 0.5006, 0.3342, 0.0524], ["Ga", 0.6675, 0.6675, 0.0519], ["Ga", 0.8338, 0.9979, 0.0529], ["Ga", 0.664, 0.1674, 0.0524], ["Ga", 0.8328, 0.5004, 0.052], ["Ga", 0.9964, 0.8325, 0.0529], ["Ga", 0.0025, 0.3349, 0.0537], ["N", 0.0, 0.5, 0.0657], ["N", 0.1667, 0.8333, 0.0657], ["N", 0.0, 0.0, 0.0657], ["N", 0.1667, 0.3333, 0.0657], ["N", 0.3333, 0.6667, 0.0657], ["N", 0.3333, 0.1667, 0.0657], ["N", 0.5, 0.5, 0.0657], ["N", 0.6667, 0.8333, 0.0657], ["N", 0.5, 0.0, 0.0657], ["N", 0.6667, 0.3333, 0.0657], ["N", 0.8333, 0.6667, 0.0657], ["N", 0.8333, 0.1667, 0.0657], ["Ga", 0.0, 0.5, 0.1054], ["Ga", 0.1667, 0.8333, 0.1054], ["Ga", 0.0, 0.0, 0.1054], ["Ga", 0.1667, 0.3333, 0.1054], ["Ga", 0.3333, 0.6667, 0.1054], ["Ga", 0.3333, 0.1667, 0.1054], ["Ga", 0.5, 0.5, 0.1054], ["Ga", 0.6667, 0.8333, 0.1054], ["Ga", 0.5, 0.0, 0.1054], ["Ga", 0.6667, 0.3333, 0.1054], ["Ga", 0.8333, 0.6667, 0.1054], ["Ga", 0.8333, 0.1667, 0.1054], ["N", 0.1667, 0.6667, 0.1183], ["N", 0.3333, 1.0, 0.1183], ["N", 0.1667, 0.1667, 0.1183], ["N", 0.3333, 0.5, 0.1183], ["N", 0.5, 0.8333, 0.1183], ["N", 0.5, 0.3333, 0.1183], ["N", 0.6667, 0.6667, 0.1183], ["N", 0.8333, 1.0, 0.1183], ["N", 0.6667, 0.1667, 0.1183], ["N", 0.8333, 0.5, 0.1183], ["N", 0.0, 0.8333, 0.1183], ["N", 1.0, 0.3333, 0.1183], ["Ga", 0.1667, 0.6667, 0.158], ["Ga", 0.3333, 1.0, 0.158], ["Ga", 0.1667, 0.1667, 0.158], ["Ga", 0.3333, 0.5, 0.158], ["Ga", 0.5, 0.8333, 0.158], ["Ga", 0.5, 0.3333, 0.158], ["Ga", 0.6667, 0.6667, 0.158], ["Ga", 0.8333, 1.0, 0.158], ["Ga", 0.6667, 0.1667, 0.158], ["Ga", 0.8333, 0.5, 0.158], ["Ga", 0.0, 0.8333, 0.158], ["Ga", 1.0, 0.3333, 0.158], ["N", 0.0, 0.5, 0.171], ["N", 0.1667, 0.8333, 0.171], ["N", 0.0, 0.0, 0.171], ["N", 0.1667, 0.3333, 0.171], ["N", 0.3333, 0.6667, 0.171], ["N", 0.3333, 0.1667, 0.171], ["N", 0.5, 0.5, 0.171], ["N", 0.6667, 0.8333, 0.171], ["N", 0.5, 0.0, 0.171], ["N", 0.6667, 0.3333, 0.171], ["N", 0.8333, 0.6667, 0.171], ["N", 0.8333, 0.1667, 0.171], ["Ga", 0.0, 0.5, 0.2107], ["Ga", 0.1667, 0.8333, 0.2107], ["Ga", 0.0, 0.0, 0.2107], ["Ga", 0.1667, 0.3333, 0.2107], ["Ga", 0.3333, 0.6667, 0.2107], ["Ga", 0.3333, 0.1667, 0.2107], ["Ga", 0.5, 0.5, 0.2107], ["Ga", 0.6667, 0.8333, 0.2107], ["Ga", 0.5, 0.0, 0.2107], ["Ga", 0.6667, 0.3333, 0.2107], ["Ga", 0.8333, 0.6667, 0.2107], ["Ga", 0.8333, 0.1667, 0.2107], ["N", 0.1667, 0.6667, 0.2237], ["N", 0.3333, 1.0, 0.2237], ["N", 0.1667, 0.1667, 0.2237], ["N", 0.3333, 0.5, 0.2237], ["N", 0.5, 0.8333, 0.2237], ["N", 0.5, 0.3333, 0.2237], ["N", 0.6667, 0.6667, 0.2237], ["N", 0.8333, 1.0, 0.2237], ["N", 0.6667, 0.1667, 0.2237], ["N", 0.8333, 0.5, 0.2237], ["N", 0.0, 0.8333, 0.2237], ["N", 1.0, 0.3333, 0.2237], ["H", 0.3333, 1.0, 0.2444], ["H", 0.1667, 0.1667, 0.2444], ["H", 0.3333, 0.5, 0.2444], ["H", 0.5, 0.8333, 0.2444], ["H", 0.6667, 0.6667, 0.2444], ["H", 0.6667, 0.1667, 0.2444], ["H", 0.8333, 0.5, 0.2444], ["H", 0.0, 0.8333, 0.2444], ["H", 1.0, 0.3333, 0.2444], ["O", 0.3394, 0.6724, 0.6095], ["Ca", 0.9587, 0.152, 0.629], ["Ti", 0.1952, 0.9764, 0.8863], ["O", 0.7712, 0.3403, 0.7711], ["O", 0.0035, 0.4709, 0.9647], ["Ti", 0.6349, 0.2439, 0.8108], ["Ca", 0.8433, 0.8031, 0.6325], ["O", 0.497, 0.7475, 0.8919], ["O", 0.7282, 0.2367, 0.9133], ["O", 0.5202, 0.016, 0.9588], ["Ca", 0.7115, 0.1972, 0.8686], ["Ca", 0.5157, 0.1882, 0.9318], ["Ti", 0.0932, 0.7938, 0.6661], ["O", 0.4795, 0.7088, 0.7109], ["O", 0.6384, 0.6239, 0.7649], ["Ca", 0.3479, 0.8249, 0.7054], ["Ca", 0.3467, 0.466, 0.7021], ["O", 0.2708, 0.1952, 0.6534], ["Ca", 0.5007, 0.7121, 0.9382], ["O", 0.5405, 0.8844, 0.6651], ["Ca", 0.1894, 0.9616, 0.9449], ["O", 0.7694, 0.9694, 0.7021], ["O", 0.1551, 0.013, 0.8525], ["O", 0.0314, 0.9494, 0.6577], ["O", 0.7947, 0.3201, 0.8306], ["O", 0.6661, 0.3322, 0.6024], ["O", 0.8627, 0.2862, 0.7196], ["O", 0.2086, 0.7201, 0.6651], ["O", 0.3088, 0.9735, 0.8036], ["O", 0.94, 0.2365, 0.6669], ["Ca", 0.326, 0.1732, 0.8216], ["Ti", 0.8812, 0.4358, 0.7428], ["O", 0.3113, 0.1718, 0.6051], ["O", 0.6669, 0.3681, 0.9613], ["O", 0.2448, 0.2717, 0.7903], ["O", 0.5516, 0.3481, 0.8006], ["Ti", 0.1725, 0.5024, 0.9429], ["Ca", 0.9565, 0.8224, 0.8356], ["O", 0.7075, 0.7408, 0.8571], ["Ca", 0.7091, 0.5517, 0.6948], ["Ca", 0.691, 0.1251, 0.6877], ["O", 0.497, 0.0241, 0.6048], ["O", 0.3075, 0.8999, 0.8843], ["O", 0.3024, 0.6624, 0.9625], ["Ca", 0.6714, 0.9222, 0.81], ["O", 0.5013, 0.0536, 0.7134], ["Ca", 0.0644, 0.7516, 0.7397], ["O", 0.3002, 0.8001, 0.7514], ["O", 0.1971, 0.8932, 0.6312], ["O", 0.7803, 0.9641, 0.9034], ["Ca", 0.1202, 0.1083, 0.756], ["Ca", 0.4218, 0.0287, 0.7618], ["O", 0.3118, 0.4668, 0.7505], ["Ca", 0.4572, 0.7043, 0.7567], ["Ti", 0.0176, 0.2939, 0.6998], ["Ca", 0.9527, 0.4696, 0.8035], ["Ti", 0.6523, 0.1799, 0.6182], ["O", 0.3444, 0.1669, 0.9635], ["Ca", 0.6199, 0.585, 0.8135], ["O", 0.8217, 0.6479, 0.96], ["Ca", 0.1596, 0.5105, 0.6432], ["O", 0.6933, 0.8703, 0.9618], ["O", 0.6605, 0.6566, 0.9205], ["Ca", 0.8355, 0.4908, 0.6305], ["Ti", 0.3275, 0.3432, 0.6275], ["O", 0.1812, 0.496, 0.8042], ["Ca", 0.3778, 0.1632, 0.7024], ["Ca", 0.5102, 0.5399, 0.8857], ["Ca", 0.7277, 0.0648, 0.937], ["Ti", 0.1784, 0.3764, 0.7766], ["Ca", 0.8673, 0.4539, 0.9312], ["O", 0.1036, 0.1962, 0.7115], ["O", 0.5029, 0.3953, 0.7093], ["O", 0.8027, 0.1664, 0.6049], ["Ti", 0.3418, 0.5863, 0.826], ["O", 0.3087, 0.5062, 0.919], ["O", 0.1682, 0.324, 0.6094], ["O", 0.6402, 0.9749, 0.853], ["O", 0.6746, 0.7106, 0.6684], ["Ti", 0.6317, 0.5184, 0.9441], ["O", 0.0058, 0.2406, 0.7669], ["Ca", 0.3759, 0.8549, 0.634], ["O", 0.04, 0.5477, 0.7599], ["O", 0.0485, 0.8595, 0.9075], ["Ti", 0.7824, 0.8016, 0.7662], ["O", 0.0219, 0.9863, 0.9624], ["O", 0.5274, 0.1745, 0.8421], ["O", 0.4834, 0.7013, 0.804], ["O", 0.8394, 0.6524, 0.6054], ["O", 0.8151, 0.8265, 0.8023], ["O", 0.6677, 0.2365, 0.6519], ["O", 0.2869, 0.1195, 0.9104], ["O", 0.6896, 0.835, 0.6078], ["Ti", 0.1718, 0.0406, 0.6302], ["Ti", 0.6212, 0.8175, 0.6878], ["Ca", 0.976, 0.9703, 0.7005], ["O", 0.1547, 0.3396, 0.9618], ["Ca", 0.2046, 0.7478, 0.7962], ["O", 0.9127, 0.6547, 0.6642], ["O", 0.6136, 0.083, 0.793], ["O", 0.4118, 0.4911, 0.8432], ["O", 0.0838, 0.5348, 0.9151], ["O", 0.5337, 0.3924, 0.9172], ["Ca", 0.4077, 0.943, 0.8425], ["Ca", 0.5182, 0.6642, 0.6309], ["Ca", 0.3023, 0.3041, 0.935], ["O", 0.996, 0.6788, 0.8134], ["O", 0.0085, 0.4905, 0.6094], ["O", 0.0179, 0.0054, 0.6066], ["O", 0.9487, 0.8785, 0.7454], ["O", 0.146, 0.466, 0.6931], ["O", 0.6922, 0.9, 0.763], ["Ca", 0.8613, 0.8467, 0.9316], ["O", 0.4797, 0.4718, 0.6067], ["O", 0.8543, 0.5649, 0.7263], ["Ti", 0.6658, 0.8587, 0.8763], ["O", 0.1463, 0.874, 0.6997], ["Ca", 0.47, 0.3772, 0.7571], ["Ca", 0.2646, 0.6792, 0.8883], ["Ca", 0.7735, 0.1312, 0.7565], ["O", 0.2946, 0.6995, 0.843], ["O", 0.346, 0.4711, 0.6526], ["O", 0.4907, 0.5137, 0.9643], ["O", 0.3257, 0.1476, 0.7455]]}, "definitions": "The barrier for holes is the channel's valence edge less the insulator's, and that for electrons is the insulator's conduction edge less the channel's. By our own rule, the glass's valence edge passes over one filled level for every 20 anions, which in oxides usually puts it 0.2 to 0.7 eV under the highest, and with nitrogen can put it further. Its conduction edge passes over up to as many empty levels that are spread over fewer than ten atoms.", "run_times": ["r²SCAN and HSE06 on the channel's crystal (4 atoms): 11 s on 16 vCPUs (Intel Xeon).", "melt, quench and vibrations of the glass with PET-MAD, 6 runs (108 atoms): 2,183 to 3,921 s each on 4 vCPUs (AMD EPYC).", "r²SCAN relaxation of the glass in the DFT code, 6 runs (108 atoms): 169 to 1,045 s each on 16 vCPUs (Intel Xeon).", "levels of the glass in the DFT code, once with HSE06 and twice with dielectric-dependent PBE0, 6 runs (108 atoms): 362 to 1,057 s each on 16 vCPUs (AMD EPYC, Intel Xeon).", "melt and quench of the insulator on the channel with PET-MAD, 10 runs (292 atoms): 679 to 2,057 s each on 16 vCPUs (AMD EPYC, Intel Xeon).", "r²SCAN relaxation of the stack in the DFT code, 10 runs (382 atoms): 493 to 1,158 s each on 16 vCPUs (AMD EPYC, Intel Xeon)."]}